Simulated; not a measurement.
{"formula": "TaWCr4", "space_group": "F-43m", "property": "magnetic ground state among collinear orders", "method": {"name": "r²SCAN", "program": "dft", "known_error": "On metals of V to Ni other than oxides and halides in our tests, it told rightly whether a magnet has a net moment or is an antiferromagnet in 82 of 96, made strong magnets' net moments 14% too large on average, and gave moments to 13 of 22 that have no magnetic order. Its competing phases and elements may have used any of our builds. Put on one zero, their energies agreed within 0.13 meV per atom in nine of ten, but about one magnetic run in fifty ended in another state."}, "notes": ["The moments are spins alone, and a site's is that within a sphere whose radius is about 0.4 of its atom's shortest bond.", "The values with spin–orbit coupling rest on a further run, with no atom moved and the spins started along c. All the others leave it out.", "The polarisation is averaged over about 0.1 eV.", "Moments that are too large can reverse the polarisation's sign, as they do in iron.", "r²SCAN puts the magnetic metals Cr, Fe and Co too low in energy beside many of their compounds, so one that has been made can seem unstable, most of all where that element is among its competing phases.", "In our tests r²SCAN made most magnetic metals' net moments too large, a few by over half. A weak moment can be several times too large, and even a large one may not be real."], "caution": "Some of these results are doubtful; see the notes after them.", "structure": {"cell": {"a": 6.83}, "sites": [["Ta", "4a", 0, 0, 0], ["W", "4c", 0.25, 0.25, 0.25], ["Cr", "16e", 0.6248, 0.6248, 0.6248]], "relaxed_in": "r²SCAN", "starting_structure": "a calculated one from the Alexandria database"}, "values": {"magnetic_order": "ferromagnetic", "kind_of_order_is_decided_in_this_method": false, "net_moment_μB_per_formula_unit": 0.57, "magnetisation_T": 0.084, "site_moments_μB": {"Ta": 0.04, "W": 0.04, "Cr": 0.11}, "spin_polarisation_at_fermi_level_percent": 14, "with_spin_orbit": {"net_spin_moment_μB_per_formula_unit": 0.0}, "without_it_on_the_same_k_points": {"net_spin_moment_μB_per_formula_unit": 0.68}, "list_of_orders": [{"order": "parallel spins", "energy_meV_per_magnetic_atom": 0}, {"order": "no moments", "energy_meV_per_magnetic_atom": 0.7}]}, "ground_state": {"method": "r²SCAN", "program": "dft", "energy_above_hull_meV_per_atom": 207}, "notes_on_the_results": {"notes": ["By their coarse meshes of k-points, the list's energies can be several meV off.", "The magnetic order is undecided, since the lowest states are too close to rank with confidence. One of them has no moments, and the values are for another. DFT often gives a metal weak moments that the real one lacks, so this one's may not be real.", "This is the lowest state found from 13 collinear starts. The list's distances and energies, per Cr, are from rougher runs with fewer k-points, on the structure relaxed from parallel spins. With the two compared states relaxed and with the full k-points, the best other state lies 0.4 meV per Cr higher.", "Its states at the Fermi level have no value with spin–orbit coupling, since the ground state and the further runs with it and without it don't all have the same net moment, which may or may not be the coupling's doing.", "The moments vanish in a run with spin–orbit coupling, so the magnetic order that is given may exist only without it."]}}